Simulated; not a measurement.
{"formula": "MgCd2Se2S", "space_group": "Cmc2_1", "property": "vacancy", "of": {"defect": "Mg vacancy", "charge": 0}, "method": {"name": "r²SCAN+rVV10 supercell, relaxed in a fixed cell", "program": "dft", "known_error": "In 25 pure metals the vacancy's energy was 0.3 eV from the measured one on average and up to 1.1 eV off, and five vacancies other than O's in compounds with a gap were 0.2 to 1.1 eV too low; no alloy or metallic compound was checked, and of magnetic compounds only two oxides, whose O vacancies were 0.3 and 0.9 eV too high."}, "notes": ["It is in a supercell of 72 atoms that repeats every 12.7 Å.", "In the compound the chemical potential of Mg is at most its element's, and wherever it is lower, the vacancy costs less by as much.", "Only the neutral defect was calculated, though in a crystal with a gap a charged one may cost less.", "The remaining notes are on the crystal's structure and ground state.", "The gap in r²SCAN+rVV10 is typically 20 to 30% too narrow, by our tests."], "caution": "Some of these results are doubtful; see the notes after them.", "values": {"formation_energy_with_its_atom_put_in_its_element_eV": 5.48, "element_as": "hcp Mg (space group P6_3/mmc)", "change_of_net_moment_muB": 0.0}, "structure": {"cell": {"a": 12.679, "b": 7.286, "c": 6.844}, "sites": [["Mg", "4a", 0, 0.153, 0], ["Cd", "8b", 0.1608, 0.3266, 0.4818], ["Se", "8b", 0.1607, 0.327, 0.869], ["S", "4a", 0, 0.1538, 0.3571]], "relaxed_in": "r²SCAN+rVV10", "starting_structure": "a calculated one from the Alexandria database"}, "ground_state": {"method": "r²SCAN+rVV10", "program": "dft", "energy_above_hull_meV_per_atom": 42, "magnetic_order": "none"}, "notes_on_the_results": {"notes": ["With no atom moved, it would take 6.11 eV in a run without spin, and perhaps far less with spin.", "Relaxing moves the nearest atoms: 2 S by 0.08 Å inwards on average; 2 Se by 0.58 Å inwards. The distances that shorten by 0.4 Å or more, to under 3.6 Å, are 1 Se–Se from 4.08 to 2.41 Å and 1 Cd–Cd from 4.08 to 3.57 Å.", "The crystal's gap in r²SCAN+rVV10 is 1.96 eV, and the vacancy leaves no level deep in it, and no free electrons or holes. Its empty levels lie down to about 0.2 eV under the conduction band.", "A learned potential (PET-OMat) gave DFT its first guess. It also pushed the atoms around this vacancy to look for other minima, and the lowest that it reached in that way led DFT to a higher form. Four further starting structures for DFT had a new bond between two of the vacancy's anions. One of those gave the lowest form. Also relaxed: the same site from a starting structure with bonded anions, 0.20 eV higher (its largest move is Se's 0.97 Å and its shortest new contact is S–Se at 2.27 Å); the same site from a starting structure with bonded anions, 0.35 eV higher (its largest move is Se's 1.29 Å and its shortest new contact is S–Se at 2.29 Å); the same site from its first guess, 0.37 eV higher (its largest move is Se's 0.15 Å); the same site from a starting structure with bonded anions, 0.67 eV higher; the same site from a pushed guess, 0.87 eV higher."]}, "run_times": {"this_property": ["The learned potential PET-OMat, relaxations of a supercell with a vacancy (71 atoms, 1 defect position): 26 s on 16 vCPUs (AMD EPYC).", "r²SCAN+rVV10 relaxation in a fixed cell, 9 runs (4 k-points): from 36 s (72 atoms, 5 steps) to 1.9 min (71 atoms, 9 steps) on 16 vCPUs (Intel Xeon), summing to 12 min.", "r²SCAN+rVV10 single point, 19 runs (71 atoms): from 27 s (4 k-points) to 4.1 min (4 k-points, spin-polarised) on 16 vCPUs (Intel Xeon), summing to 27 min.", "r²SCAN+rVV10 single point, 2 runs (12 atoms): 6 s (24 k-points) and 16 s (96 k-points) on 4 vCPUs (AMD EPYC 9R45).", "Together these used 11 vCPU-hours.", "Its runs, timed or not, include those on the perfect crystal, but not any shared ones behind its element's energy."]}}